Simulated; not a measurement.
{"formula": "Fe2Pt", "space_group": "C2/m", "property": "magnetic ground state among collinear orders", "method": {"name": "r²SCAN", "program": "dft", "known_error": "On metals of V to Ni other than oxides and halides in our tests, it told rightly whether a magnet has a net moment or is an antiferromagnet in 82 of 96, made strong magnets' net moments 14% too large on average, and gave moments to 13 of 22 that have no magnetic order. Its competing phases and elements may have used any of our builds. Put on one zero, their energies agreed within 0.13 meV per atom in nine of ten, but about one magnetic run in fifty ended in another state."}, "notes": ["The moments are spins alone, and a site's is that within a sphere whose radius is about 0.4 of its atom's shortest bond.", "A label such as Fe1 counts that element's sites, in the structure's order.", "The values with spin–orbit coupling rest on a further run, with no atom moved and the spins started along c. All the others leave it out.", "Moments that are too large can reverse the polarisation's sign, as they do in iron.", "r²SCAN puts the magnetic metals Cr, Fe and Co too low in energy beside many of their compounds, so one that has been made can seem unstable, most of all where that element is among its competing phases.", "In our tests r²SCAN made most magnetic metals' net moments too large, a few by over half. A weak moment can be several times too large, and even a large one may not be real."], "caution": "Some of these results are doubtful; see the notes after them.", "structure": {"cell": {"a": 9.315, "b": 2.838, "c": 6.396, "beta": 110.18}, "sites": [["Fe", "4i", -0.0161, 0, 0.2578], ["Fe", "4i", 0.3377, 0, 0.4362], ["Pt", "4i", 0.3378, 0, 0.8902]], "relaxed_in": "r²SCAN", "starting_structure": "a calculated one from the Alexandria database"}, "values": {"magnetic_order": "ferromagnetic", "kind_of_order_is_decided_in_this_method": true, "net_moment_μB_per_formula_unit": 6.32, "magnetisation_T": 1.86, "site_moments_μB": {"Fe1": 3.12, "Fe2": 2.98, "Pt": 0.45}, "spin_polarisation_at_fermi_level_percent": -62, "with_spin_orbit": {"sizes_of_spin_moments_μB": {"Fe": {"from": 2.98, "to": 3.11}, "Pt": 0.45}, "net_spin_moment_μB_per_formula_unit": 6.31}, "without_it_on_the_same_k_points": {"sizes_of_spin_moments_μB": {"Fe": {"from": 2.99, "to": 3.12}, "Pt": 0.46}, "net_spin_moment_μB_per_formula_unit": 6.34}, "list_of_orders": [{"order": "parallel spins", "energy_meV_per_magnetic_atom": 0}, {"order": "spins opposed in none of the Fe1–Fe2 pairs at 2.50 Å, none of the Fe2–Fe2 pairs at 2.50 Å and all of the Fe1–Fe1 pairs at 3.42 Å", "energy_meV_per_magnetic_atom": 27}, {"order": "spins opposed in none of the Fe1–Fe2 pairs at 2.50 Å, all of the Fe2–Fe2 pairs at 2.50 Å and none of the Fe1–Fe1 pairs at 3.42 Å", "energy_meV_per_magnetic_atom": 116}, {"order": "spins opposed in all of the Fe1–Fe2 pairs at 2.50 Å, none of the Fe2–Fe2 pairs at 2.50 Å and all of the Fe1–Fe1 pairs at 3.42 Å", "energy_meV_per_magnetic_atom": 198}]}, "ground_state": {"method": "r²SCAN", "program": "dft", "energy_above_hull_meV_per_atom": 53}, "notes_on_the_results": {"notes": ["By their coarse meshes of k-points, the list's energies can be several meV off.", "The polarisation is averaged over about 0.1 eV, and is negative since it favours the minority spin.", "The crystal's relaxation moved far from the starting structure.", "Another structure of this formula, one from Alexandria in space group I4_1/amd, lies 19 meV per atom below the crystal.", "This is the lowest state found from 31 collinear starts. The list's distances and energies, per Fe, are from rougher runs with fewer k-points, on the structure relaxed from parallel spins. With the two compared states relaxed and with the full k-points, the best other state lies 23 meV per Fe higher. The list leaves out further states, from +156 up."]}}